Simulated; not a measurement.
{"material": "BaZr₀.₇₅Ti₀.₂₅O₃/YScO₃ on PrScO₃(001)", "family": "junctions of perovskite oxides", "design": {"substrate": "PrScO3", "face": "001", "first": "BaZr0.75Ti0.25O3", "second": "YScO3"}, "junction": "BaZr₀.₇₅Ti₀.₂₅O₃/YScO₃ on PrScO₃(001)", "structure": "perovskite", "substrate": "PrScO₃", "face": "(001)", "method": {"program": "dft", "version": "0.2.0 for most permittivities and relaxations of superlattices", "settings": "PAW at 520 eV. Each layer is relaxed in r²SCAN as a strained bulk crystal. Its band edges are those of a dielectric-dependent hybrid, which is PBE0 with its share of exact exchange set once to the inverse of the layer's electronic permittivity in r²SCAN. r²SCAN adds the shifts from a finer k-mesh and from spin–orbit coupling. The potentials at the atoms of an r²SCAN superlattice line up the two layers, whose middles are held while the interfaces relax, and the barriers are the mean of its two interfaces'."}, "check_against_measurements": {"summary": "The barrier for holes was compared with five measured junctions (Schafranek et al., 2011; Treske et al., 2015; Baniecki et al., 2017; Kim et al., 2019; Hoffmann et al., 2026), which are too few for a verdict. Two of the five are photoemission values that their authors think 0.3 and 0.4 eV too small, and two more junctions were left out since laboratories disagree. Its mean error was 0.58 eV in a value, more than the measured values' mean size of 0.34 eV, and 0.43 eV in a change between two junctions, which beats predicting no change (0.73 eV) only through one of the five. Two barriers calculated as 1.1 eV were measured as 0.16 and 0.30 eV, and one calculated as −0.54 eV as 0.15 eV. HSE06, which hadn't been chosen beforehand, did better on the same five, with 0.37 eV in a value and 0.16 eV in a change. The barrier for electrons did worse than predicting no change, with a mean error of 1.2 eV on six junctions, whose values were derived from valence offsets and gaps, or from tunnelling fits that their authors call underestimates (Kim et al., 2017 and 2019; Cho et al., 2021). Alloys and the gaps are unchecked.", "properties": {"barrier for holes": {"bar": "missed, with too few cases, an error in a change of 0.43 eV, against a bar of 0.35 and 0.73 for predicting no change, and an error in a value of 0.58 eV, against a bar of 0.17", "least_change_taken_as_resolved": "0.75 eV"}}, "failed": {"barrier for electrons": "an error in a change of 0.83 eV, against a bar of 0.13 and 0.27 for predicting no change"}}, "warnings": "An alloy is one small ordered cell, the interfaces are undoped, and the atoms don't vibrate. Whether a layer could be grown, or would relax its strain, separate or take another structure, is untested. Each bulk layer keeps a centre of inversion, so a ferroelectric is calculated unpolarised. The superlattice's free planes can polarise. In five junctions with a titanate, barring their moves in the plane changed the r²SCAN line-up by up to 0.05 eV. Relaxed in the DFT code's r²SCAN, eleven alloys' lattice constants lay from 0.1% below to 0.8% above the interpolated ones, so an alloy's strains can be out by that much. Two B cations in equal amounts are in rock-salt order, whose gap may be far from a random alloy's. The layers share an AO plane at one interface and a BO₂ plane at the other, and the barriers are the mean of the two. Those planes leave no charge even where the cations' valences differ, so any electron gas is left out.", "definitions": "The barrier for electrons is the second layer's conduction edge less the first's, and that for holes is the first's valence edge less the second's. Of the four methods, the last is the result, and the only one that the check against measurements speaks of. The substrate only sets the lattice in the plane. Strain is positive under tension, against a lattice that in an alloy is interpolated linearly between calculated ones.", "barriers_from_the_first_layer_into_the_second_eV": {"r²SCAN": {"electrons": 1.845, "holes": -0.234}, "HSE06": {"electrons": 2.036, "holes": -0.277}, "dielectric-dependent hybrid": {"electrons": 2.097, "holes": -0.154}, "that hybrid with spin–orbit coupling": {"electrons": 2.097, "holes": -0.155}}, "calculated_alignment": "staggered (type II)", "layers": [{"material": "BaZr₀.₇₅Ti₀.₂₅O₃", "is_an_ordered_model_of_an_alloy": true, "strains_along_the_cell_vectors_in_the_plane_percent": [-2.79, -2.79], "principal_strains_in_the_plane_percent": [-2.79, -2.79], "strain_along_the_growth_percent": 2.06, "mean_bonds_A": {"Zr–O": 2.087, "Ti–O": 1.985}, "mean_B_O_B_angles_degrees": {"in the plane": 168.9, "across the plane": 180.0}, "electronic_permittivity_r2scan": 4.81, "share_of_exact_exchange": 0.208, "orbitals_of_the_edges_r2scan": {"valence": {"O 2p": 0.999}, "conduction": {"O 2p": 0.01, "Zr 4d": 0.304, "Ti 3d": 0.684}}, "gap_eV": {"r²SCAN": 2.974, "HSE06": 4.054, "dielectric-dependent hybrid": 4.413, "that hybrid with spin–orbit coupling": 4.411}, "structure_before_relaxing_A": {"symbols": ["O", "O", "O", "O", "O", "O", "O", "O", "O", "O", "O", "O", "Zr", "Zr", "Zr", "Ti", "Ba", "Ba", "Ba", "Ba"], "cell": [[5.708, 0.0, 0.0], [0.0, 5.708, 0.0], [0.0, 0.0, 8.447358]], "positions": [[1.2843, 1.5697, -0.211165], [4.1383, 1.2843, 0.211165], [1.5697, 4.4237, -0.211165], [4.4237, 4.1383, 0.211165], [0.285425, 0.0, 2.111839], [2.568575, 2.854, 2.111839], [1.2843, 1.5697, 4.434844], [4.1383, 1.2843, 4.012514], [1.5697, 4.4237, 4.434844], [4.4237, 4.1383, 4.012514], [-0.285425, 0.0, 6.335518], [3.139425, 2.854, 6.335518], [0.0, 0.0, 0.0], [2.854, 2.854, 0.0], [0.0, 0.0, 4.223679], [2.854, 2.854, 4.223679], [2.854, 0.0, 2.111839], [0.0, 2.854, 2.111839], [2.854, 0.0, 6.335518], [0.0, 2.854, 6.335518]]}, "structure_after_relaxing_A": {"symbols": ["O", "O", "O", "O", "O", "O", "O", "O", "O", "O", "O", "O", "Zr", "Zr", "Zr", "Ti", "Ba", "Ba", "Ba", "Ba"], "cell": [[5.708, 0.0, 0.0], [0.0, 5.708, 0.0], [-5e-05, -7.5e-05, 8.475925]], "positions": [[1.183486, 1.673165, 8.47569], [4.034753, 1.183529, 0.000124], [1.673197, 4.524396, 8.475801], [4.524465, 4.03476, 0.000235], [0.000217, 5.6e-05, 2.133995], [2.85376, 2.853928, 2.190916], [1.507402, 1.437395, 4.238165], [4.270547, 1.507392, 4.237872], [1.437404, 4.200533, 4.238053], [4.200548, 4.27053, 4.23776], [5.707733, -0.000131, 6.34193], [2.85419, 2.853998, 6.285009], [-0.0, -0.0, -0.0], [2.854, 2.854, -0.0], [-2.5e-05, -3.7e-05, 4.237962], [2.853975, 2.853963, 4.237962], [2.854012, -4.3e-05, 2.183218], [-3.5e-05, 2.853949, 2.183219], [2.853938, -3.2e-05, 6.292707], [-1.5e-05, 2.853976, 6.292706]]}}, {"material": "YScO₃", "is_an_ordered_model_of_an_alloy": false, "strains_along_the_cell_vectors_in_the_plane_percent": [2.4, 2.4], "principal_strains_in_the_plane_percent": [2.4, 2.4], "strain_along_the_growth_percent": -1.88, "mean_bonds_A": {"Sc–O": 2.12}, "mean_B_O_B_angles_degrees": {"in the plane": 142.1, "across the plane": 135.0}, "electronic_permittivity_r2scan": 4.37, "share_of_exact_exchange": 0.229, "orbitals_of_the_edges_r2scan": {"valence": {"O 2p": 0.99, "Y 4d": 0.006}, "conduction": {"O 2p": 0.056, "Sc 3d": 0.796, "Y 4d": 0.148}}, "gap_eV": {"r²SCAN": 4.585, "HSE06": 5.814, "dielectric-dependent hybrid": 6.356, "that hybrid with spin–orbit coupling": 6.354}, "structure_before_relaxing_A": {"symbols": ["O", "O", "O", "O", "O", "O", "O", "O", "O", "O", "O", "O", "Sc", "Sc", "Sc", "Sc", "Y", "Y", "Y", "Y"], "cell": [[5.708, 0.0, 0.0], [0.0, 5.708, 0.0], [0.0, 0.0, 7.771437]], "positions": [[1.2843, 1.5697, -0.194282], [4.1383, 1.2843, 0.194282], [1.5697, 4.4237, -0.194282], [4.4237, 4.1383, 0.194282], [0.285406, 0.0, 1.942859], [2.568594, 2.854, 1.942859], [1.2843, 1.5697, 4.08], [4.1383, 1.2843, 3.691437], [1.5697, 4.4237, 4.08], [4.4237, 4.1383, 3.691437], [-0.285406, 0.0, 5.828578], [3.139406, 2.854, 5.828578], [0.0, 0.0, 0.0], [2.854, 2.854, 0.0], [0.0, 0.0, 3.885718], [2.854, 2.854, 3.885718], [2.854, 0.0, 1.942859], [0.0, 2.854, 1.942859], [2.854, 0.0, 5.828578], [0.0, 2.854, 5.828578]]}, "structure_after_relaxing_A": {"symbols": ["O", "O", "O", "O", "O", "O", "O", "O", "O", "O", "O", "O", "Sc", "Sc", "Sc", "Sc", "Y", "Y", "Y", "Y"], "cell": [[5.708, 0.0, 0.0], [0.0, 5.708, 0.0], [0.0, 0.0, 7.734576]], "positions": [[1.079833, 1.783538, 7.251832], [3.933833, 1.070462, 0.482744], [1.774167, 4.637538, 7.251832], [4.628167, 3.924462, 0.482744], [0.726664, 0.3373, 1.933644], [2.127336, 3.1913, 1.933644], [1.079833, 1.783538, 4.350032], [3.933833, 1.070462, 3.384544], [1.774167, 4.637538, 4.350032], [4.628167, 3.924462, 3.384544], [4.981336, -0.3373, 5.800932], [3.580664, 2.5167, 5.800932], [0.0, 0.0, -0.0], [2.854, 2.854, -0.0], [0.0, 0.0, 3.867288], [2.854, 2.854, 3.867288], [2.895671, -0.312914, 1.933644], [-0.041671, 2.541086, 1.933644], [2.812329, 0.312914, 5.800932], [0.041671, 3.166914, 5.800932]]}}], "superlattice": {"thicknesses_A": {"BaZr₀.₇₅Ti₀.₂₅O₃": 23.3, "YScO₃": 25.1}, "atoms_held": [1, 3, 6, 8, 11, 14, 17, 20, 23, 26, 29, 31, 34, 36, 39, 42, 45, 48, 51, 53, 56, 59, 63, 66, 70, 73, 76, 79, 82, 85, 89, 92, 95, 98, 102, 105, 108, 111, 115, 118], "structure_before_relaxing_A": {"symbols": ["O", "O", "O", "O", "O", "O", "O", "O", "O", "O", "O", "O", "O", "O", "O", "O", "O", "O", "O", "O", "O", "O", "O", "O", "O", "O", "O", "O", "O", "O", "O", "O", "O", "Zr", "Zr", "Zr", "Zr", "Zr", "Zr", "Zr", "Zr", "Ti", "Ti", "Ti", "Ba", "Ba", "Ba", "Ba", "Ba", "Ba", "Ba", "Ba", "Ba", "Ba", "Ba", "O", "O", "O", "O", "O", "O", "O", "O", "O", "O", "O", "O", "O", "O", "O", "O", "O", "O", "O", "O", "O", "O", "O", "O", "O", "O", "O", "O", "O", "O", "O", "O", "O", "O", "O", "O", "O", "O", "O", "Sc", "Sc", "Sc", "Sc", "Sc", "Sc", "Sc", "Sc", "Sc", "Sc", "Sc", "Sc", "Sc", "Y", "Y", "Y", "Y", "Y", "Y", "Y", "Y", "Y", "Y", "Y", "Y", "Y"], "cell": [[5.708, 0.0, 0.0], [0.0, 5.708, 0.0], [-0.000138, -0.000206, 48.446166]], "positions": [[1.183398, 1.673034, 48.445931], [1.183486, 1.673165, 8.47569], [1.183436, 1.67309, 16.951615], [4.034703, 1.183454, 8.476049], [4.034653, 1.183379, 16.951974], [1.673109, 4.524265, 48.446042], [1.673197, 4.524396, 8.475801], [1.673147, 4.524321, 16.951726], [4.524415, 4.034685, 8.47616], [4.524365, 4.03461, 16.952085], [0.000217, 5.6e-05, 2.133995], [0.000167, -1.9e-05, 10.60992], [0.000117, 5.707906, 19.085845], [2.85376, 2.853928, 2.190916], [2.85371, 2.853853, 10.666841], [2.85366, 2.853778, 19.142766], [1.507402, 1.437395, 4.238165], [1.507352, 1.43732, 12.71409], [1.507302, 1.437245, 21.190015], [4.270547, 1.507392, 4.237872], [4.270497, 1.507317, 12.713797], [4.270447, 1.507242, 21.189722], [1.437404, 4.200533, 4.238053], [1.437354, 4.200458, 12.713978], [1.437304, 4.200383, 21.189903], [4.200548, 4.27053, 4.23776], [4.200498, 4.270455, 12.713685], [4.200448, 4.27038, 21.18961], [5.707733, 5.707869, 6.34193], [5.707683, 5.707794, 14.817855], [2.85419, 2.853998, 6.285009], [2.85414, 2.853923, 14.760934], [2.85409, 2.853848, 23.236859], [-0.0, -0.0, 0.0], [5.70795, 5.707925, 8.475925], [5.7079, 5.70785, 16.95185], [2.85395, 2.853925, 8.475925], [2.8539, 2.85385, 16.95185], [5.707975, 5.707963, 4.237962], [5.707925, 5.707888, 12.713887], [5.707875, 5.707813, 21.189812], [2.853975, 2.853963, 4.237962], [2.853925, 2.853888, 12.713887], [2.853875, 2.853813, 21.189812], [2.854012, 5.707957, 2.183218], [2.853962, 5.707882, 10.659143], [2.853912, 5.707807, 19.135068], [5.707965, 2.853949, 2.183219], [5.707915, 2.853874, 10.659144], [5.707865, 2.853799, 19.135069], [2.853938, 5.707968, 6.292707], [2.853888, 5.707893, 14.768632], [-1.5e-05, 2.853976, 6.292706], [5.707935, 2.853901, 14.768631], [5.707885, 2.853826, 23.244556], [1.079696, 1.783332, 24.759694], [1.079696, 1.783332, 32.49427], [1.079696, 1.783332, 40.228846], [3.933696, 1.070256, 25.725182], [3.933695, 1.070256, 33.459758], [3.933696, 1.070256, 41.194334], [3.933833, 1.070462, 0.482744], [1.77403, 4.637332, 24.759694], [1.77403, 4.637332, 32.49427], [1.77403, 4.637332, 40.228846], [4.628029, 3.924256, 25.725182], [4.628029, 3.924256, 33.459758], [4.628029, 3.924256, 41.194334], [4.628167, 3.924462, 0.482744], [0.726527, 0.337094, 27.176082], [0.726527, 0.337094, 34.910658], [0.726527, 0.337094, 42.645234], [2.127199, 3.191094, 27.176082], [2.127198, 3.191094, 34.910658], [2.127199, 3.191094, 42.645234], [1.079696, 1.783332, 29.59247], [1.079696, 1.783332, 37.327046], [1.079696, 1.783332, 45.061622], [3.933695, 1.070256, 28.626982], [3.933695, 1.070256, 36.361558], [3.933695, 1.070256, 44.096134], [1.77403, 4.637332, 29.59247], [1.77403, 4.637332, 37.327046], [1.77403, 4.637332, 45.061622], [4.628029, 3.924256, 28.626982], [4.628029, 3.924256, 36.361558], [4.628029, 3.924256, 44.096134], [4.981198, 5.370494, 23.308794], [4.981198, 5.370494, 31.04337], [4.981199, 5.370494, 38.777946], [4.981198, 5.370494, 46.512522], [3.580526, 2.516494, 31.04337], [3.580526, 2.516494, 38.777946], [3.580526, 2.516494, 46.512522], [5.707862, 5.707794, 25.242438], [5.707863, 5.707794, 32.977014], [5.707862, 5.707794, 40.71159], [2.853862, 2.853794, 25.242438], [2.853862, 2.853794, 32.977014], [2.853862, 2.853794, 40.71159], [2.854, 2.854, 0.0], [5.707863, 5.707794, 29.109726], [5.707863, 5.707794, 36.844302], [5.707862, 5.707794, 44.578878], [2.853862, 2.853794, 29.109726], [2.853862, 2.853794, 36.844302], [2.853862, 2.853794, 44.578878], [2.895533, 5.39488, 27.176082], [2.895533, 5.39488, 34.910658], [2.895533, 5.39488, 42.645234], [5.666192, 2.54088, 27.176082], [5.666192, 2.54088, 34.910658], [5.666192, 2.54088, 42.645234], [2.812192, 0.312708, 23.308794], [2.812191, 0.312708, 31.04337], [2.812192, 0.312708, 38.777946], [2.812192, 0.312708, 46.512522], [0.041534, 3.166708, 31.04337], [0.041534, 3.166708, 38.777946], [0.041534, 3.166708, 46.512522]]}, "structure_after_relaxing_A": {"symbols": ["O", "O", "O", "O", "O", "O", "O", "O", "O", "O", "O", "O", "O", "O", "O", "O", "O", "O", "O", "O", "O", "O", "O", "O", "O", "O", "O", "O", "O", "O", "O", "O", "O", "Zr", "Zr", "Zr", "Zr", "Zr", "Zr", "Zr", "Zr", "Ti", "Ti", "Ti", "Ba", "Ba", "Ba", "Ba", "Ba", "Ba", "Ba", "Ba", "Ba", "Ba", "Ba", "O", "O", "O", "O", "O", "O", "O", "O", "O", "O", "O", "O", "O", "O", "O", "O", "O", "O", "O", "O", "O", "O", "O", "O", "O", "O", "O", "O", "O", "O", "O", "O", "O", "O", "O", "O", "O", "O", "O", "Sc", "Sc", "Sc", "Sc", "Sc", "Sc", "Sc", "Sc", "Sc", "Sc", "Sc", "Sc", "Sc", "Y", "Y", "Y", "Y", "Y", "Y", "Y", "Y", "Y", "Y", "Y", "Y", "Y"], "cell": [[5.708, 0.0, 0.0], [0.0, 5.708, 0.0], [-0.000138, -0.000206, 48.446166]], "positions": [[1.149337, 1.682378, 48.00685], [1.183486, 1.673165, 8.47569], [1.175981, 1.666316, 16.906435], [4.034703, 1.183454, 8.476049], [4.043737, 1.18245, 16.970094], [1.683992, 4.555684, 48.010854], [1.673197, 4.524396, 8.475801], [1.668602, 4.511655, 16.931427], [4.524415, 4.034685, 8.47616], [4.507612, 4.039666, 16.998056], [0.122175, 0.009076, 2.113417], [0.000167, -1.9e-05, 10.60992], [0.08823, 5.711738, 19.100465], [2.754852, 2.859072, 2.238164], [2.85371, 2.853853, 10.666841], [2.751442, 2.776009, 19.137511], [1.511813, 1.409944, 4.285729], [1.507352, 1.43732, 12.71409], [1.636582, 1.207357, 21.50459], [4.266927, 1.473911, 4.205875], [4.270497, 1.507317, 12.713797], [4.332539, 1.490901, 21.04628], [1.429705, 4.181359, 4.287064], [1.437354, 4.200458, 12.713978], [1.401614, 4.081559, 21.242563], [4.217213, 4.246548, 4.207631], [4.200498, 4.270455, 12.713685], [4.175349, 4.239707, 21.050138], [5.690849, 5.701746, 6.343042], [5.707683, 5.707794, 14.817855], [2.873838, 2.84626, 6.304978], [2.85414, 2.853923, 14.760934], [3.124528, 2.695255, 23.12729], [-0.072714, 0.028678, 0.011399], [5.70795, 5.707925, 8.475925], [5.715769, 5.701222, 16.956219], [2.85395, 2.853925, 8.475925], [2.842704, 2.83892, 16.952423], [5.711468, 5.688887, 4.259572], [5.707925, 5.707888, 12.713887], [5.710583, 5.706118, 21.212829], [2.835353, 2.833143, 4.209631], [2.853925, 2.853888, 12.713887], [2.9087, 2.88603, 21.187526], [2.852388, 5.664435, 2.23779], [2.853962, 5.707882, 10.659143], [2.864463, 5.69534, 19.143127], [5.708058, 2.820127, 2.236623], [5.707915, 2.853874, 10.659144], [5.705043, 2.846689, 19.10401], [2.856511, 5.697933, 6.306243], [2.853888, 5.707893, 14.768632], [-0.006365, 2.842853, 6.305833], [5.707935, 2.853901, 14.768631], [5.742377, 2.927981, 23.204868], [1.302028, 1.667261, 24.935192], [1.079696, 1.783332, 32.49427], [1.07999, 1.786494, 40.221819], [4.064139, 1.162558, 25.547781], [3.933695, 1.070256, 33.459758], [3.942859, 1.085144, 41.191937], [3.885938, 1.035281, 0.173612], [1.95095, 4.747412, 24.780387], [1.77403, 4.637332, 32.49427], [1.767573, 4.638068, 40.218184], [4.651365, 4.000483, 25.765033], [4.628029, 3.924256, 33.459758], [4.613149, 3.942429, 41.198884], [4.68292, 3.887667, 0.174578], [0.762607, 0.314673, 27.19576], [0.726527, 0.337094, 34.910658], [0.749538, 0.354438, 42.63387], [2.159067, 3.263317, 27.17015], [2.127198, 3.191094, 34.910658], [2.107636, 3.207186, 42.639601], [1.11902, 1.790122, 29.576769], [1.079696, 1.783332, 37.327046], [1.098757, 1.772999, 45.09836], [4.002535, 1.125456, 28.510623], [3.933695, 1.070256, 36.361558], [3.96039, 1.102753, 44.069476], [1.779404, 4.630521, 29.639639], [1.77403, 4.637332, 37.327046], [1.771593, 4.644438, 45.080897], [4.681683, 3.923559, 28.656875], [4.628029, 3.924256, 36.361558], [4.62424, 3.946922, 44.084887], [5.16629, 5.671601, 23.235816], [4.978902, 5.388764, 31.039741], [4.981199, 5.370494, 38.777946], [5.012714, 5.417328, 46.471007], [3.595306, 2.511817, 31.034551], [3.580526, 2.516494, 38.777946], [3.541002, 2.561472, 46.484654], [5.840245, 5.6794, 25.250322], [5.707863, 5.707794, 32.977014], [5.714791, 5.714729, 40.705878], [2.869303, 2.92862, 25.252376], [2.853862, 2.853794, 32.977014], [2.843072, 2.861022, 40.710053], [2.926855, 2.889297, 0.018994], [5.740661, 5.709716, 29.10735], [5.707863, 5.707794, 36.844302], [5.732369, 5.714826, 44.549292], [2.887154, 2.89401, 29.10203], [2.853862, 2.853794, 36.844302], [2.839576, 2.870466, 44.570897], [2.962536, 5.468571, 27.063952], [2.895533, 5.39488, 34.910658], [2.920072, 5.404316, 42.642487], [5.701048, 2.536803, 27.189732], [5.666192, 2.54088, 34.910658], [5.64044, 2.548001, 42.637147], [2.950682, 0.440001, 23.374235], [2.806873, 0.320741, 31.063749], [2.812192, 0.312708, 38.777946], [2.795353, 0.354964, 46.5401], [0.060328, 3.178496, 31.02131], [0.041534, 3.166708, 38.777946], [0.027122, 3.172169, 46.531289]]}}, "run_times": ["r²SCAN relaxation of a strained layer in the DFT code, 4 runs (20 atoms): 36 to 71 s each on 16 vCPUs (AMD EPYC, Intel Xeon).", "r²SCAN bands and permittivity of a strained layer in the DFT code, 2 runs (20 atoms): 94 to 162 s each on 16 vCPUs (Intel Xeon).", "r²SCAN, HSE06, dielectric-dependent hybrid and spin–orbit levels of a strained layer in the DFT code, 2 runs (20 atoms): 192 to 269 s each on 16 vCPUs (Intel Xeon).", "r²SCAN relaxation of the superlattice (120 atoms): 433 s on 16 vCPUs (Intel Xeon)."]}